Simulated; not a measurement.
{"material": "amorphous Ta₀.₉Er₀.₁O₂.₄ on GaN", "family": "amorphous insulators on GaN and silicon carbide", "design": {"channel": "GaN", "host": "Ta", "guest": "Er", "share": 0.1, "nitrogen": 0}, "what": "one cell of amorphous Ta₀.₉Er₀.₁O₂.₄", "formula": "Er3Ta27O72", "method": "Quenched from the melt with the learned potential PET-MAD, which also gave the vibrations, and relaxed with its cell in r²SCAN (our DFT code). The gap with vibrations is from one snapshot, so its difference from the gap at rest is noisy. A gap is at Γ. It passes over one filled level for every 20 anions, and up to as many empty ones that are spread over fewer than ten atoms. The optical permittivity is from r²SCAN in VASP.", "check_against_measurements": {"summary": "Barriers for holes were compared with 18 photoemission values from three groups, mostly of simple oxides on GaN. A change of insulator within one group's values was 0.63 eV off, against 1.03 eV for predicting no change, but among the metal oxides alone it was hardly better than predicting no change. Barriers for electrons failed the same check (1.6 eV off, no better than no change), and oxynitrides, the interface's own dipole and the other properties are unchecked.", "properties": {"barrier for holes": {"bar": "missed, with an error in a change of 0.63 eV, where 0.5 was allowed and predicting no change gives 1.03", "least_change_taken_as_resolved": "0.65 eV"}}, "failed": {"barrier for electrons": "an error in a change of 1.63 eV, against a bar of 0.50 and 1.60 for predicting no change"}}, "known_limit": "Against 12 measured cases on GaN and SiC, ten of this method's conduction edges were within about 0.8 eV, as often high as low. MgO's was about 3 eV too low, and that of an oxide of Al and Ti 1.5 eV too high. So a change in the barrier for electrons between insulators was no better than predicting none. Where our DFT code holds a lanthanide's 4f shell in the core, it uses pslibrary's PAW files with an added f projector. That projector was set by agreement with VASP, so a repeat in VASP isn't wholly independent.", "caveats": ["The learned potential treated Er as Y. DFT has Er with its 4f shell in the core, so the edges leave out any 4f levels.", "By our own rule, a cell is partly crystallised if its cations' strongest Bragg peak is over half a perfect crystal's. Glassy ones have 0.15 to 0.4 of it, and some lie between.", "The hybrid's gaps of these glasses can miss those of real films by about 2 eV either way. Silica's is 9.9 eV against a measured 8.9 (Afanas'ev and Stesmans, 2000), and MgO's barriers on GaN are 2.3 eV for holes and 0.1 for electrons, against a measured 1.2 and 2.8 (Supardan and colleagues, 2019)."], "quench_ps": 14.4, "partly_crystallised": false, "density_g_cm3": 6.69, "optical_permittivity_zz": 3.653, "gap_ev": {"r2scan": 4.096, "hse06": 5.182, "dielectric_dependent_pbe0": 6.174, "dielectric_dependent_pbe0_with_vibrations": 6.011}, "cations": {"Er": {"anions_around": 6.667, "median_bond_angstrom": 2.223}, "Ta": {"anions_around": 5.556, "median_bond_angstrom": 1.958}}, "largest_force_left_ev_angstrom": 0.059, "structure_from_learned_potential": {"lattice_angstrom": [[11.774, 0.0, 0.0], [0.0, 11.774, 0.0], [0.0, 0.0, 11.774]], "sites_fractional": [["Er", 0.0068, 0.2181, 0.7013], ["O", 0.9685, 0.0387, 0.7411], ["Ta", 0.87, 0.9884, 0.8479], ["O", 0.8654, 0.1784, 0.3526], ["Ta", 0.3171, 0.6746, 0.3213], ["O", 0.0097, 0.2335, 0.8914], ["O", 0.1929, 0.2048, 0.813], ["Ta", 0.7942, 0.8388, 0.4182], ["O", 0.242, 0.8935, 0.0232], ["O", 0.3578, 0.8444, 0.3743], ["O", 0.953, 0.4071, 0.655], ["Ta", 0.5293, 0.8267, 0.344], ["O", 0.7893, 0.9781, 0.3469], ["O", 0.4314, 0.0937, 0.865], ["O", 0.5304, 0.4909, 0.8709], ["Ta", 0.8178, 0.715, 0.9166], ["Ta", 0.3579, 0.7706, 0.016], ["Ta", 0.8446, 0.4742, 0.7629], ["Er", 0.3738, 0.4442, 0.9632], ["Ta", 0.7357, 0.6482, 0.2193], ["O", 0.6752, 0.3063, 0.2971], ["O", 0.0937, 0.5489, 0.1429], ["O", 0.4831, 0.6728, 0.3305], ["O", 0.2132, 0.3383, 0.1217], ["O", 0.932, 0.6396, 0.9915], ["O", 0.3229, 0.7416, 0.1745], ["O", 0.0113, 0.3449, 0.0592], ["O", 0.6419, 0.8038, 0.2232], ["O", 0.4927, 0.9619, 0.265], ["Ta", 0.9992, 0.476, 0.5033], ["O", 0.3342, 0.2485, 0.97], ["O", 0.7397, 0.6843, 0.3747], ["Ta", 0.722, 0.1986, 0.6872], ["Ta", 0.2291, 0.6898, 0.8043], ["O", 0.0528, 0.7967, 0.1254], ["O", 0.4875, 0.4159, 0.1081], ["O", 0.627, 0.8572, 0.4613], ["Ta", 0.3139, 0.5071, 0.5819], ["Ta", 0.6445, 0.8833, 0.0646], ["O", 0.8489, 0.2082, 0.1296], ["Ta", 0.6266, 0.3576, 0.1447], ["O", 0.1225, 0.22, 0.555], ["O", 0.93, 0.7942, 0.3285], ["Ta", 0.179, 0.4149, 0.2541], ["O", 0.2977, 0.5177, 0.2755], ["O", 0.514, 0.7769, 0.032], ["O", 0.1523, 0.6931, 0.3322], ["O", 0.9137, 0.4393, 0.9076], ["O", 0.5801, 0.2603, 0.7472], ["Ta", 0.0225, 0.699, 0.2396], ["O", 0.1522, 0.475, 0.5629], ["O", 0.7311, 0.3604, 0.0222], ["O", 0.5634, 0.2106, 0.0863], ["O", 0.6522, 0.2291, 0.5341], ["O", 0.9679, 0.6243, 0.5086], ["Ta", 0.4449, 0.1264, 0.0303], ["O", 0.3429, 0.3599, 0.5198], ["O", 0.7421, 0.5985, 0.8522], ["O", 0.1144, 0.6318, 0.897], ["Ta", 0.0453, 0.5129, 0.9915], ["Ta", 0.2629, 0.2231, 0.4936], ["O", 0.1527, 0.7636, 0.6923], ["O", 0.6642, 0.5139, 0.1997], ["O", 0.8302, 0.1175, 0.9376], ["O", 0.8515, 0.2129, 0.5842], ["O", 0.8583, 0.8574, 0.5549], ["O", 0.3212, 0.6227, 0.9759], ["O", 0.7399, 0.0534, 0.7409], ["Ta", 0.3281, 0.9925, 0.2875], ["O", 0.8869, 0.6052, 0.2134], ["Ta", 0.5485, 0.4229, 0.7352], ["Er", 0.9758, 0.755, 0.6495], ["O", 0.9823, 0.0115, 0.1899], ["Ta", 0.1479, 0.2592, 0.9802], ["O", 0.7356, 0.9958, 0.1339], ["Ta", 0.7696, 0.2752, 0.4321], ["O", 0.2198, 0.2945, 0.3482], ["O", 0.9217, 0.6073, 0.738], ["O", 0.8147, 0.287, 0.7963], ["Ta", 0.8478, 0.0757, 0.2234], ["O", 0.3852, 0.3576, 0.7755], ["O", 0.5297, 0.9895, 0.0272], ["Ta", 0.8687, 0.272, 0.9803], ["O", 0.3555, 0.0914, 0.1571], ["O", 0.1704, 0.4245, 0.9265], ["O", 0.3348, 0.799, 0.8515], ["O", 0.7399, 0.7243, 0.067], ["O", 0.4763, 0.5048, 0.6196], ["O", 0.9914, 0.9517, 0.9613], ["O", 0.3417, 0.1603, 0.6294], ["Ta", 0.103, 0.9557, 0.0784], ["O", 0.2932, 0.5642, 0.7335], ["O", 0.1883, 0.9537, 0.2339], ["Ta", 0.3488, 0.2024, 0.7822], ["O", 0.1423, 0.1143, 0.049], ["O", 0.849, 0.4097, 0.4545], ["O", 0.7348, 0.8789, 0.9307], ["O", 0.0507, 0.4515, 0.3492], ["O", 0.8862, 0.8198, 0.8054], ["O", 0.7028, 0.4496, 0.6862], ["O", 0.3086, 0.0897, 0.4085], ["O", 0.3181, 0.6271, 0.4842]]}, "structure_after_r2scan": {"lattice_angstrom": [[11.839, 0.13, -0.137], [0.13, 11.685, 0.183], [-0.137, 0.183, 11.739]], "sites_fractional": [["Er", 0.0035, 0.2358, 0.7113], ["O", 0.9727, 0.0567, 0.7498], ["Ta", 0.8766, 0.9958, 0.85], ["O", 0.8559, 0.1584, 0.3578], ["Ta", 0.3279, 0.672, 0.3204], ["O", 0.0083, 0.2388, 0.9002], ["O", 0.1863, 0.2072, 0.821], ["Ta", 0.8041, 0.8238, 0.4203], ["O", 0.2439, 0.8896, 0.0238], ["O", 0.3655, 0.8376, 0.3732], ["O", 0.9425, 0.429, 0.6585], ["Ta", 0.5394, 0.8197, 0.346], ["O", 0.7864, 0.9572, 0.3357], ["O", 0.4291, 0.0913, 0.8739], ["O", 0.5218, 0.4858, 0.8673], ["Ta", 0.8167, 0.714, 0.8998], ["Ta", 0.3652, 0.7701, 0.0081], ["Ta", 0.829, 0.4802, 0.767], ["Er", 0.3686, 0.4431, 0.9549], ["Ta", 0.7404, 0.644, 0.21], ["O", 0.6781, 0.3071, 0.2928], ["O", 0.1005, 0.5509, 0.134], ["O", 0.4908, 0.6645, 0.3478], ["O", 0.2185, 0.3412, 0.1267], ["O", 0.933, 0.6459, 0.9849], ["O", 0.3497, 0.7334, 0.1698], ["O", 0.0153, 0.3494, 0.0665], ["O", 0.6325, 0.7965, 0.2119], ["O", 0.4985, 0.9695, 0.2905], ["Ta", 0.9955, 0.4866, 0.5023], ["O", 0.3324, 0.2498, 0.9739], ["O", 0.7458, 0.6752, 0.3665], ["Ta", 0.726, 0.2041, 0.6836], ["Ta", 0.2313, 0.6901, 0.8001], ["O", 0.0552, 0.7912, 0.1304], ["O", 0.4842, 0.415, 0.1006], ["O", 0.6389, 0.8399, 0.465], ["Ta", 0.3082, 0.5026, 0.5838], ["Ta", 0.6485, 0.8767, 0.0532], ["O", 0.8559, 0.2062, 0.1353], ["Ta", 0.6253, 0.3582, 0.1387], ["O", 0.111, 0.2247, 0.5666], ["O", 0.9383, 0.7786, 0.3335], ["Ta", 0.1736, 0.4247, 0.2506], ["O", 0.2984, 0.5126, 0.2807], ["O", 0.5212, 0.7734, 0.005], ["O", 0.1682, 0.7071, 0.3238], ["O", 0.9116, 0.4419, 0.9096], ["O", 0.5831, 0.2576, 0.7453], ["Ta", 0.0298, 0.6854, 0.2454], ["O", 0.1449, 0.475, 0.5689], ["O", 0.7284, 0.359, 0.0175], ["O", 0.5671, 0.2074, 0.0873], ["O", 0.6579, 0.2312, 0.5288], ["O", 0.9524, 0.6311, 0.5235], ["Ta", 0.4453, 0.126, 0.0385], ["O", 0.3307, 0.3553, 0.517], ["O", 0.7305, 0.5905, 0.8602], ["O", 0.1098, 0.6344, 0.8835], ["Ta", 0.0443, 0.5163, 0.9845], ["Ta", 0.2454, 0.2234, 0.4972], ["O", 0.1554, 0.7612, 0.6804], ["O", 0.6653, 0.5133, 0.187], ["O", 0.828, 0.1239, 0.939], ["O", 0.8569, 0.2235, 0.5876], ["O", 0.868, 0.86, 0.555], ["O", 0.3194, 0.6237, 0.9693], ["O", 0.746, 0.0571, 0.7378], ["Ta", 0.3328, 0.9943, 0.2978], ["O", 0.8902, 0.6003, 0.2039], ["Ta", 0.5421, 0.4181, 0.7334], ["Er", 0.978, 0.7577, 0.6591], ["O", 0.9863, 0.0038, 0.1971], ["Ta", 0.1488, 0.259, 0.9903], ["O", 0.7467, 0.9853, 0.12], ["Ta", 0.7759, 0.2722, 0.4272], ["O", 0.1817, 0.302, 0.3564], ["O", 0.8963, 0.6269, 0.7538], ["O", 0.8147, 0.2968, 0.7947], ["Ta", 0.8487, 0.0638, 0.2205], ["O", 0.3804, 0.3518, 0.7706], ["O", 0.5243, 0.983, 0.0466], ["Ta", 0.87, 0.2735, 0.9856], ["O", 0.3581, 0.0951, 0.1662], ["O", 0.168, 0.4254, 0.924], ["O", 0.3305, 0.8042, 0.8448], ["O", 0.7469, 0.7254, 0.0592], ["O", 0.4712, 0.4966, 0.6101], ["O", 0.9933, 0.9556, 0.9675], ["O", 0.3266, 0.1557, 0.636], ["Ta", 0.1076, 0.9473, 0.086], ["O", 0.2974, 0.5619, 0.7356], ["O", 0.1992, 0.9481, 0.2353], ["Ta", 0.3391, 0.1976, 0.7872], ["O", 0.1428, 0.1119, 0.0571], ["O", 0.867, 0.4028, 0.4376], ["O", 0.7309, 0.8769, 0.9151], ["O", 0.0564, 0.508, 0.3444], ["O", 0.8946, 0.8321, 0.8043], ["O", 0.6926, 0.4539, 0.6833], ["O", 0.2959, 0.0927, 0.4128], ["O", 0.3123, 0.6237, 0.4853]]}, "run_times": ["r²SCAN and HSE06 on the channel's crystal in our DFT code (4 atoms): 11 s on 16 vCPUs (Intel Xeon).", "melt, quench and vibrations of the glass with PET-MAD, 6 runs (102 atoms): 1,418 to 2,012 s each on 4 vCPUs (AMD EPYC).", "r²SCAN relaxation of the glass in our DFT code, 6 runs (102 atoms): 245 to 783 s each on 16 vCPUs (AMD EPYC, Intel Xeon).", "levels of the glass in our DFT code, once with HSE06 and twice with dielectric-dependent PBE0, 6 runs (102 atoms): 231 to 767 s each on 16 vCPUs (AMD EPYC, Intel Xeon).", "melt and quench of the insulator on the channel with PET-MAD, 10 runs (279 atoms): 890 to 1,611 s each on 16 vCPUs (AMD EPYC, Intel Xeon).", "r²SCAN relaxation of the stack in our DFT code, 10 runs (369 atoms): 392 to 779 s each on 16 vCPUs (AMD EPYC, Intel Xeon)."]}